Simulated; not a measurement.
{"formula": "Tl2Ag2PdO6", "space_group": "C2/m", "property": "effective masses", "method": {"name": "r²SCAN without spin–orbit coupling or phonons, as the bare bands' conductivity masses, averaged over each edge's carriers at 300 K", "program": "The DFT code and BoltzTraP2 26.3.1"}, "notes": ["A carrier's mass is the harmonic mean over directions.", "The distance to the next band is the least at one k-point, among the states within 0.1 eV of the edge.", "Coordinates of k are in the reciprocal axes of the conventional cell.", "The remaining notes are on the crystal's structure and ground state.", "r²SCAN puts Cu's and Ag's filled d levels too high, so such a compound's gap is typically 0.8 to 1.5 eV too narrow, and can close."], "caution": "Some of these results are doubtful; see the notes after them.", "values": {"electron_mass_mₑ": 0.51, "electron_masses_by_direction_mₑ": {"at 16° from [101]": 0.41, "along b": 0.48, "at 19° from [10−1]": 0.74}, "electron_density_of_states_mass_mₑ": 0.53, "effective_density_of_conduction_states_at_300_K_per_cm3": 9.6e+18, "conduction_bottom_at": "Γ", "distance_to_the_next_conduction_band_eV": 1.35, "hole_mass_mₑ": 2.3, "hole_masses_by_direction_mₑ": {"at 4° from [101]": 1.6, "along b": 2.2, "along [10−1]": 4.5}, "hole_density_of_states_mass_mₑ": 3.7, "effective_density_of_valence_states_at_300_K_per_cm3": 1.8e+20, "valence_top_at": "near k = (0.21, 0, −0.27)", "distance_to_the_next_valence_band_eV": 0.37}, "structure": {"cell": {"a": 5.766, "b": 9.875, "c": 6.081, "beta": 90.12}, "sites": [["Tl", "4g", 0, 0.3372, 0], ["Ag", "4h", 0, 0.1502, 0.5], ["Pd", "2a", 0, 0, 0], ["O", "4i", 0.2959, 0, 0.1704], ["O", "8j", 0.1368, 0.1504, 0.8202]], "relaxed_in": "r²SCAN", "starting_structure": "a calculated one from the Alexandria database"}, "ground_state": {"method": "r²SCAN", "program": "dft", "energy_above_hull_meV_per_atom": 60, "magnetic_order": "none"}, "notes_on_the_results": {"notes": ["The gap of these bands, 0.56 eV, is well under HSE06's with spin–orbit coupling, 1.35, so their edges may be other states than the real ones, or have other shapes."], "on_the_method": {"known_error": "These bands' gap is far from HSE06's, which our tests don't cover, and a light band's mass can then be off by a factor of two or more."}}, "run_times": {"this_property": ["r²SCAN single point with band energies, 5 runs (11 atoms, 128 k-points): from 6 s (bands at 320 k-points) to 23 s (bands at 265 k-points) on 16 vCPUs, summing to 70 s.", "r²SCAN single point with band energies (11 atoms, 128 k-points, bands at 1 k-point): 18 s on 4 vCPUs (Intel Xeon).", "BoltzTraP2, band interpolation and Boltzmann transport (11 atoms, 3 bands, 608 irreducible k-points): 8 s on 4 vCPUs (AMD EPYC).", "Together these used 20 vCPU-minutes."]}}